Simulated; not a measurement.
{"material": "amorphous SiO₂/largely crystalline HfO₂ with an oxide layer of 50% B and 50% Ce", "family": "dipole layers between amorphous silica and largely crystalline hafnia", "design": {"dopant": "B", "codopant": "Ce", "share": 50}, "added_cations_1e14_per_cm2": {"B": 3.63, "Ce": 3.63}, "method": "Learned potentials made this structure. NEP89 quenched the two films, and PET-MAD relaxed them, and then, with every mass set to 25 u, melted the middle of the stack at 5000 K, held it at 3200 K for 4.5 ps, cooled it to 1400 K in 9 ps and then to 100 K, and relaxed it. r²SCAN at 500 eV (PAW, Γ point, dipole correction) then relaxed it for up to 12 steps, towards 0.12 eV/Å. Atoms tagged 0 stayed where the potentials put them, and those tagged 2 moved as one body. The undoped stacks' and crystalline oxides' values were calculated beforehand in the DFT code, with the same PAW files. A threshold shift is the vacuum step of a blank, which is the same stack with a layer of HfO₂, less this stack's.", "check_against_measurements": "This method missed its check: for six elements, differences between mean shifts were 0.32 V off, where 0.25 was allowed and predicting no change gives 0.44. That supports a large change's direction, and not its size. The other quantities are unchecked. No measured shift was compared for B. No measured shift was compared for Ce.", "limits": "There is no silicon channel, gate metal or fixed charge, and the layer was put at the interface by hand. The potentials have no explicit long-range electrostatics. PET-MAD's energies favour large dipoles more than r²SCAN's do, so it probably exaggerates differences between layers. The slab's free faces can set its gap. The melt's height is fixed by an assumed volume for each oxide, which the added thickness mostly repeats.", "note": "This is one small glass. Its step scatters from glass to glass by 0.6 to 1.2 V, depending on the layer, so only the mean of many is a prediction. A state's shares are as the DFT code divides it among the atoms, and another division would give other shares.", "zero_of_the_shifts": "The blank only adds HfO₂ to HfO₂, which should shift nothing, yet its vacuum step lies 0.26 ± 0.05 V from that of the stack with no layer, for an unknown cause. So the zero of these shifts is unsure by about that much, and those from the blank were mostly more negative than the measured ones.", "threshold_shift_of_all_cells_V": {"mean": -0.518, "standard_error": 0.064, "cells": 124, "mean_from_the_stack_with_no_layer": -0.257}, "r2SCAN": {"vacuum_step_hafnia_less_silica_eV": -0.757, "slab_gap_eV": 0.773, "highest_filled_state_shares": {"Si": 0.0, "O": 0.9, "Hf": 0.03, "Ce": 0.06, "B": 0.0}, "lowest_empty_state_shares": {"Si": 0.0, "O": 0.03, "Hf": 0.0, "Ce": 0.97, "B": 0.0}, "threshold_shift_V": -1.155, "largest_force_left_eV_per_angstrom": 0.583, "dopants": {"B": {"effective_coordination_number": 2.96, "oxygen_bond_angstrom": 1.364, "share_of_its_oxygens_on_Si": 0.5, "share_of_its_oxygens_on_Hf": 0.42}, "Ce": {"effective_coordination_number": 4.2, "oxygen_bond_angstrom": 2.184, "share_of_its_oxygens_on_Si": 0.42, "share_of_its_oxygens_on_Hf": 0.53}}, "Si_O_Si_bridges": 40, "oxygens_on_one_Si": 16, "O_O_bonds": 0}, "structure_from_the_learned_potentials": {"cell_angstrom": [10.5, 10.5, 29.0], "elements": "Si Si O O O O Si Si O Si Si Si O O Si O O O O O Si Si Si O Si Si O O Si Si O Si O O O O O Si Si O O O O O O O O O O O Si O Si O O O Si O O O Si O O O O O O O O Si Si O O O O O O O O Hf Hf O Hf Hf O O Hf O O Hf Hf O O O Hf O O O O O O O Hf O O Hf Hf Hf Hf O O Hf Hf O O O Hf Hf O O O O O O Hf O O Hf Hf O O O O Hf O O Hf O O O Hf O Hf O Ce O B O O Ce Ce O O B O Ce B O O O O B O O O O", "tags": "0101000101110111110101010110000011101111000110111011010110100001100110101222221122222221122112121212111111122221122122211121221212122111112211111111111111111111111111", "positions_angstrom": [[0.085, 1.847, 6.254], [1.137, 8.304, 9.325], [5.733, 1.923, 8.917], [2.386, 3.131, 12.054], [9.48, 2.924, 5.623], [9.494, 8.159, 6.194], [8.336, 3.964, 6.25], [2.297, 9.334, 11.961], [6.788, 7.422, 5.964], [3.512, 4.013, 11.336], [6.272, 1.719, 10.425], [4.752, 0.476, 12.696], [6.843, 3.628, 5.675], [3.173, 7.976, 11.895], [4.122, 6.982, 11.074], [4.691, 4.195, 12.455], [5.396, 6.652, 12.017], [0.46, 1.613, 13.214], [8.656, 5.58, 6.145], [0.261, 8.251, 15.284], [0.212, 9.227, 6.545], [1.356, 2.985, 13.338], [4.4, 2.756, 8.522], [9.51, 4.153, 18.747], [8.275, 7.118, 6.626], [8.74, 7.934, 9.635], [1.592, 9.344, 10.493], [4.267, 8.167, 5.183], [3.259, 9.254, 5.933], [3.869, 7.798, 8.301], [1.657, 8.867, 5.822], [5.261, 3.991, 5.936], [8.708, 2.136, 12.168], [8.054, 7.629, 11.031], [1.207, 9.074, 13.128], [4.216, 2.88, 5.311], [5.656, 9.632, 12.642], [9.398, 1.166, 13.262], [8.093, 5.3, 13.699], [3.765, 3.362, 9.871], [1.594, 2.156, 5.705], [10.28, 0.24, 6.058], [2.362, 7.375, 8.729], [4.658, 7.699, 9.716], [3.194, 0.088, 12.367], [8.092, 7.309, 8.246], [8.559, 1.376, 9.121], [5.095, 1.512, 11.485], [7.0, 3.152, 10.684], [3.715, 9.208, 7.503], [8.465, 3.434, 11.303], [8.756, 9.538, 9.36], [5.203, 6.975, 5.862], [8.416, 4.802, 12.157], [8.313, 3.641, 7.83], [9.123, 10.145, 12.748], [1.54, 9.077, 14.774], [0.012, 2.103, 7.856], [10.358, 7.413, 9.875], [4.516, 6.73, 7.302], [3.172, 1.799, 5.982], [5.078, 5.465, 5.236], [3.427, 1.845, 7.593], [3.197, 5.612, 10.96], [9.581, 3.575, 10.098], [3.462, 0.288, 5.426], [4.916, 3.97, 7.548], [5.013, 1.25, 14.079], [7.104, 0.3, 10.524], [9.313, 2.744, 8.724], [5.133, 5.557, 13.219], [0.502, 9.185, 8.164], [2.917, 8.174, 14.897], [4.314, 4.197, 22.004], [1.838, 2.442, 23.762], [4.647, 5.947, 23.816], [9.897, 2.44, 23.817], [1.838, 5.944, 23.763], [1.759, 0.043, 15.368], [9.303, 4.588, 16.714], [3.204, 9.444, 22.289], [7.087, 9.445, 23.761], [5.792, 7.693, 23.391], [0.54, 4.189, 23.392], [4.314, 0.695, 22.005], [1.787, 7.694, 21.804], [0.54, 7.69, 23.391], [2.394, 8.662, 17.734], [0.558, 9.252, 19.743], [0.543, 0.69, 23.392], [8.455, 9.443, 22.289], [5.473, 3.392, 16.86], [3.186, 1.19, 17.845], [9.567, 0.691, 22.004], [4.282, 3.286, 18.732], [7.037, 7.69, 21.804], [7.431, 9.392, 15.074], [1.838, 9.442, 23.762], [0.413, 6.51, 19.353], [7.088, 5.945, 23.764], [2.408, 4.001, 18.199], [3.1, 9.665, 20.118], [7.43, 4.16, 19.655], [4.136, 6.209, 14.294], [4.119, 7.588, 19.115], [2.098, 7.8, 19.549], [1.215, 4.51, 19.683], [3.203, 5.946, 22.289], [5.79, 0.693, 23.392], [4.646, 9.443, 23.816], [7.085, 2.442, 23.761], [4.205, 9.434, 17.939], [9.628, 2.015, 18.382], [9.898, 5.941, 23.814], [1.787, 4.193, 21.806], [6.512, 5.363, 13.985], [8.454, 2.44, 22.29], [8.454, 5.941, 22.289], [4.644, 2.446, 23.817], [8.359, 9.48, 20.26], [5.749, 9.63, 19.344], [7.703, 7.688, 18.374], [9.564, 4.189, 22.005], [8.358, 2.319, 20.136], [3.204, 2.445, 22.289], [7.037, 0.692, 21.805], [3.204, 2.343, 20.192], [5.789, 4.194, 23.393], [1.746, 1.712, 16.423], [7.034, 4.194, 21.806], [8.126, 5.966, 20.216], [1.787, 0.695, 21.804], [9.565, 7.692, 22.002], [9.506, 8.039, 19.348], [5.477, 4.845, 19.408], [2.692, 5.842, 20.239], [6.988, 0.599, 19.714], [1.854, 6.364, 13.796], [4.316, 7.695, 22.003], [9.897, 9.44, 23.816], [1.836, 0.732, 19.592], [10.051, 6.382, 16.541], [7.286, 9.173, 17.042], [8.153, 0.449, 18.032], [7.56, 8.742, 12.958], [8.6, 1.407, 14.643], [6.745, 3.786, 17.09], [0.621, 0.759, 17.894], [8.787, 6.772, 13.652], [6.013, 7.179, 19.518], [6.629, 1.392, 15.487], [9.626, 8.599, 17.32], [0.396, 4.286, 13.012], [10.167, 7.741, 16.41], [7.278, 4.978, 17.542], [0.252, 6.295, 12.537], [8.178, 0.208, 9.678], [8.677, 4.367, 14.834], [5.553, 8.182, 17.125], [0.028, 2.931, 16.714], [5.727, 0.182, 16.877], [2.973, 6.925, 14.34], [2.062, 2.893, 14.78], [7.802, 2.854, 16.996], [5.972, 2.31, 19.36], [0.581, 2.416, 19.805]]}, "structure_after_r2SCAN": {"cell_angstrom": [10.5, 10.5, 29.0], "elements": "Si Si O O O O Si Si O Si Si Si O O Si O O O O O Si Si Si O Si Si O O Si Si O Si O O O O O Si Si O O O O O O O O O O O Si O Si O O O Si O O O Si O O O O O O O O Si Si O O O O O O O O Hf Hf O Hf Hf O O Hf O O Hf Hf O O O Hf O O O O O O O Hf O O Hf Hf Hf Hf O O Hf Hf O O O Hf Hf O O O O O O Hf O O Hf Hf O O O O Hf O O Hf O O O Hf O Hf O Ce O B O O Ce Ce O O B O Ce B O O O O B O O O O", "tags": "0101000101110111110101010110000011101111000110111011010110100001100110101222221122222221122112121212111111122221122122211121221212122111112211111111111111111111111111", "positions_angstrom": [[0.085, 1.847, 6.254], [1.106, 8.254, 9.322], [5.733, 1.923, 8.917], [2.203, 3.072, 12.079], [9.48, 2.924, 5.623], [9.494, 8.159, 6.194], [8.336, 3.964, 6.25], [2.427, 9.113, 11.998], [6.788, 7.422, 5.964], [3.351, 3.934, 11.321], [6.269, 1.682, 10.435], [4.751, 0.464, 12.731], [6.843, 3.628, 5.675], [3.426, 7.854, 11.955], [4.194, 6.816, 11.01], [4.469, 4.062, 12.492], [5.513, 6.33, 11.828], [0.534, 1.406, 13.421], [8.656, 5.58, 6.145], [0.718, 7.787, 15.34], [0.212, 9.227, 6.545], [1.516, 2.704, 13.554], [4.4, 2.756, 8.522], [9.698, 3.526, 18.726], [8.275, 7.118, 6.626], [8.744, 7.924, 9.624], [1.628, 9.154, 10.589], [4.267, 8.167, 5.183], [3.259, 9.254, 5.933], [3.869, 7.798, 8.301], [1.657, 8.867, 5.822], [5.261, 3.991, 5.936], [9.072, 1.791, 11.871], [7.993, 7.604, 10.999], [1.458, 8.734, 13.261], [4.216, 2.88, 5.311], [5.82, 9.751, 12.865], [9.503, 0.915, 13.165], [8.134, 4.941, 13.747], [3.684, 3.261, 9.881], [1.594, 2.156, 5.705], [10.28, 0.24, 6.058], [2.362, 7.375, 8.729], [4.681, 7.641, 9.696], [3.239, -0.065, 12.388], [8.092, 7.309, 8.246], [8.502, 1.382, 9.07], [5.065, 1.44, 11.468], [7.078, 3.039, 10.87], [3.715, 9.208, 7.503], [8.631, 3.223, 11.319], [8.773, 9.536, 9.372], [5.203, 6.975, 5.862], [8.801, 4.473, 12.323], [8.313, 3.641, 7.83], [9.36, 9.842, 12.76], [1.899, 8.857, 14.87], [0.012, 2.103, 7.856], [10.312, 7.386, 9.789], [4.516, 6.73, 7.302], [3.172, 1.799, 5.982], [5.078, 5.465, 5.236], [3.427, 1.845, 7.593], [3.166, 5.532, 10.89], [9.632, 3.556, 10.067], [3.462, 0.288, 5.426], [4.916, 3.97, 7.548], [4.908, 1.292, 14.1], [7.104, 0.272, 10.51], [9.313, 2.744, 8.724], [5.254, 5.314, 13.088], [0.502, 9.185, 8.164], [3.38, 8.13, 14.963], [4.484, 3.516, 21.954], [2.007, 1.761, 23.712], [4.816, 5.266, 23.766], [10.066, 1.758, 23.766], [2.008, 5.263, 23.712], [1.951, -0.197, 15.446], [9.499, 4.072, 16.74], [3.374, 8.763, 22.239], [7.256, 8.764, 23.71], [5.961, 7.012, 23.34], [0.71, 3.508, 23.341], [4.484, 0.014, 21.955], [1.956, 7.013, 21.753], [0.709, 7.009, 23.34], [2.526, 7.869, 17.668], [0.764, 8.566, 19.751], [0.712, 0.009, 23.342], [8.624, 8.762, 22.239], [5.627, 2.871, 16.94], [3.311, 0.349, 17.938], [9.736, 0.01, 21.954], [4.503, 2.797, 18.852], [7.206, 7.009, 21.753], [7.63, 9.055, 15.086], [2.007, 8.761, 23.712], [0.6, 5.78, 19.306], [7.258, 5.264, 23.713], [2.504, 3.052, 17.982], [3.279, 8.973, 20.033], [7.644, 3.561, 19.65], [4.736, 6.29, 14.258], [4.325, 6.923, 19.112], [2.295, 7.053, 19.501], [1.4, 3.718, 19.638], [3.373, 5.265, 22.239], [5.959, 0.012, 23.341], [4.816, 8.762, 23.766], [7.254, 1.761, 23.711], [4.256, 8.82, 17.9], [9.726, 1.382, 18.297], [10.067, 5.26, 23.764], [1.956, 3.512, 21.756], [6.566, 4.686, 13.71], [8.623, 1.759, 22.24], [8.624, 5.26, 22.238], [4.814, 1.765, 23.767], [8.494, 8.806, 20.201], [5.965, 9.01, 19.151], [7.956, 7.143, 18.195], [9.734, 3.508, 21.955], [8.494, 1.67, 20.067], [3.374, 1.764, 22.239], [7.206, 0.011, 21.754], [3.282, 1.809, 20.159], [5.959, 3.513, 23.342], [2.002, 1.463, 16.605], [7.204, 3.514, 21.756], [8.355, 5.367, 20.15], [1.956, 0.014, 21.754], [9.735, 7.011, 21.952], [9.696, 7.355, 19.359], [5.716, 4.294, 19.462], [2.926, 5.023, 20.085], [7.148, -0.027, 19.692], [2.436, 6.09, 14.169], [4.485, 7.014, 21.952], [10.066, 8.76, 23.766], [1.929, 0.012, 19.562], [10.468, 5.8, 16.238], [7.271, 8.658, 16.996], [8.275, -0.161, 17.988], [7.632, 8.59, 12.928], [8.428, 1.212, 14.337], [6.926, 3.218, 17.109], [0.762, 0.219, 17.837], [8.64, 6.498, 13.843], [6.259, 6.617, 19.44], [6.579, 0.938, 15.399], [10.129, 7.885, 17.417], [0.629, 4.071, 13.757], [10.636, 7.163, 16.461], [7.481, 4.407, 17.569], [0.435, 6.091, 13.732], [8.17, 0.199, 9.652], [8.655, 4.082, 14.968], [5.63, 7.591, 17.018], [0.108, 2.389, 16.627], [5.735, -0.377, 16.763], [3.531, 6.855, 14.491], [2.378, 2.485, 14.876], [7.945, 2.273, 16.971], [6.054, 1.661, 19.364], [0.672, 1.724, 19.801]]}, "run_times": ["melt and quench of 2 cells with the learned potential PET-MAD, 64 runs (166 atoms): 3,548 to 6,232 s each on 4 vCPUs (AMD EPYC, Intel Xeon).", "r²SCAN relaxation, 127 runs (166 atoms): 503 to 9,206 s each on 16 vCPUs (AMD EPYC, Intel Xeon).", "HSE06 single point, 4 runs (166 atoms): 653 to 1,732 s each on 16 vCPUs (AMD EPYC, Intel Xeon)."]}